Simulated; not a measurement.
{"formula": "NaPbAlF6", "space_group": "P-31c", "property": "effective masses", "method": {"name": "r²SCAN without spin–orbit coupling or phonons, as the bare bands' conductivity masses, averaged over each edge's carriers at 300 K", "program": "The DFT code and BoltzTraP2 26.3.1", "known_error": "Without spin–orbit coupling, masses in compounds of Tl, Pb, Bi, Po or At can be far off, and in our tests on two lead chalcogenides were about four times the measured ones or more."}, "notes": ["A carrier's mass is the harmonic mean over directions.", "The distance to the next band is the least at one k-point, among the states within 0.1 eV of the edge.", "Spin–orbit coupling on its heavy atoms can change the masses markedly.", "The remaining notes are on the crystal's structure and ground state.", "Without spin–orbit coupling, the gap in r²SCAN of a halide of Tl or Pb is typically about 10% too narrow.", "With spin–orbit coupling a gap in r²SCAN is usually too narrow, so it needn't be nearer the real one than the gap without."], "values": {"electron_mass_mₑ": 0.82, "electron_masses_by_direction_mₑ": {"in the ab plane": 0.91, "along c": 0.7}, "electron_density_of_states_mass_mₑ": 0.81, "effective_density_of_conduction_states_at_300_K_per_cm3": 1.8e+19, "conduction_bottom_at": "Γ", "distance_to_the_next_conduction_band_eV": 1.05, "hole_mass_mₑ": 1.5, "hole_masses_by_direction_mₑ": {"in the ab plane": 1.8, "along c": 1.0}, "hole_density_of_states_mass_mₑ": 2.2, "effective_density_of_valence_states_at_300_K_per_cm3": 8.3e+19, "valence_top_at": "Γ", "distance_to_the_next_valence_band_eV": 0.54}, "structure": {"cell": {"a": 5.466, "c": 9.888}, "sites": [["Na", "2c", "1/3", "2/3", 0.25], ["Pb", "2b", 0, 0, 0], ["Al", "2d", "2/3", "1/3", 0.25], ["F", "12i", 0.0585, 0.3959, 0.6453]], "relaxed_in": "r²SCAN", "starting_structure": "a calculated one from the Alexandria database"}, "ground_state": {"method": "r²SCAN", "program": "dft", "energy_above_hull_meV_per_atom": 20, "magnetic_order": "none"}, "run_times": {"this_property": ["r²SCAN single point with band energies (18 atoms, 48 k-points, bands at 40 k-points): 20 s on 4 vCPUs (Intel Xeon).", "r²SCAN single point with band energies, 4 runs (18 atoms, 48 k-points): from 10 s (bands at 217 k-points) to 17 s (bands at 320 k-points) on 16 vCPUs, summing to 54 s.", "BoltzTraP2, band interpolation and Boltzmann transport (18 atoms, 3 bands, 337 irreducible k-points): 7 s on 4 vCPUs (AMD EPYC).", "Together these used 16 vCPU-minutes."]}}